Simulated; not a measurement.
{"material": "ZrO2 with Sc on 6.25% of the cation sites, compensating vacancies on 1.56% of the O sites and uncompensated vacancies on 3.12% of the O sites, stress-free", "wanted": "its permittivity, stiffness and piezoelectric constants", "series": ["ZrO2 with 2 Sc on cation sites, 1 anion vacancy and n uncompensated anion vacancies, in a cell of 32 formula units, stress-free: the number n changes", "Fluorite oxides with 2 Sc on cation sites, 1 anion vacancy and 2 uncompensated anion vacancies, in a cell of 32 formula units, stress-free: the host changes", "ZrO2 with 2 X on cation sites, 1 anion vacancy and 2 uncompensated anion vacancies, in a cell of 32 formula units, stress-free: the element X changes"], "method": "Plane-wave PAW DFT in our DFT code, at 0 K, in a neutral periodic cell of 32 formula units, Zr30Sc2O61, with a smooth cutoff centred at 570 eV (510 in HSE06). Structures were searched with the learned potential PET-MAD, and relaxed on the forces of r²SCAN+rVV10. The cations are in one fixed quasi-random arrangement. Vacancies and guest anions are on the lowest sites that a search of each stress-free phase found. The search for the tetragonal phase leans against forms in which Hf and Zr lose their eighth bond, so such a form can lie lower. The cell's edges are relaxed and its angles held, but for the monoclinic one. Values in r²SCAN, PBEsol, LDA and HSE06 are each relaxed again in that functional, on its own lattice. Gaps are between the last filled and the first empty level on four k-points that include Γ, after a search for lower electronic states. Optical permittivities and Born charges are by perturbation theory, on k-points that our DFT code refines. The ions' harmonic response, the stiffness and the Berry phases are by finite differences on the k-point (¼, ¼, ¼), and in HSE06 on those four points.", "definitions": "Permittivities are relative and at fixed strain, stiffnesses are at fixed field, and piezoelectric constants are the proper ones. All are those of one domain, with no part from moving walls, hopping defects or a change of phase. Axes 1, 2 and 3 are x, y and z, which lie along or near each cell's a, b and c. In the polar phase a is the long axis, and c points along the polarisation as counted from the fluorite structure. The tetragonal phase has a cell like the fluorite's, and its fourfold axis is that of its largest shift, which is usually a. d33f is along c, with the plane across it clamped. A mean is a third of the trace. The effective polar frequency is that at which one vibration with all the Born charges' strength would give the ions' part of the permittivity. The shifts are means along axis 3, for a field or a strain along it, and linearity is tested only there. Coordinations are Hoppe's effective ones.", "known_errors": ["Mean errors of r²SCAN+rVV10 against measurements at room temperature, with marks that were set beforehand: monoclinic and polar fluorites' static permittivity, 17% on 4 values (mark 25%); bulk yttria-stabilised zirconia's static permittivity, 21% on 4 values (mark 20%) and 44% on 1 change with doping, which misses; doped tetragonal and cubic films' static permittivity, 41% on 6 values (mark 25%), which misses; yttria-stabilised zirconia's optical permittivity, 9% on 1 value (mark 10%).", "For HfO2 and its alloys alone, the sizes were off by these amounts: static permittivity −31 to +145% (8 values).", "For ZrO2 and its alloys alone, the sizes were off by these amounts: static permittivity −11 to +27% (6 values); optical permittivity +9% (1 value).", "Laboratories differ by up to about half on these permittivities. Stiffnesses, piezoelectric constants, strained films and uncompensated vacancies weren't checked against measurements.", "Against denser k-meshes, in one or two doped cells, the semilocal permittivities, stiffnesses and e33 moved by 0.2% at most, and the shears' e by under 2%, but the one k-point splits tetragonal HfO2's two equal principal values by up to 6%.", "In 16 polar cells VASP, along our DFT code's patterns of shifts, differed on average by 2.9% in the ions' part of ε33, 3.7% in e33 and 0.6% in C33.", "In 3 doped hafnias, the standard deviation between two or three quasi-random arrangements was 0 to 2% in the monoclinic phase's mean static permittivity, 1 to 5% in the polar one's, 18 to 39% in the tetragonal one's and 7 to 43% in e33.", "In 5 doped zirconias, the standard deviation between two or three quasi-random arrangements was 0 to 1% in the monoclinic phase's mean static permittivity, 1 to 10% in the polar one's, 2 to 7% in the tetragonal one's and 3 to 32% in e33."], "doubts": ["Some of these results are doubtful; see the notes after them."], "phases": {"polar orthorhombic (Pca2₁)": {"mean_static_permittivity": {"r²SCAN+rVV10": 25.6, "r²SCAN": 26.3, "PBEsol": 26.9, "LDA": 25.4, "HSE06": 25.2}, "static_permittivity_11_22_33": {"r²SCAN+rVV10": [21.4, 26.2, 29.1], "r²SCAN": [21.9, 27.1, 29.9], "PBEsol": [22.7, 28.0, 30.0], "LDA": [21.4, 26.2, 28.6], "HSE06": [21.0, 25.9, 28.7]}, "mean_optical_permittivity": {"r²SCAN+rVV10": 5.45, "r²SCAN": 5.42, "PBEsol": 6.02, "LDA": 6.04, "HSE06": 4.98}, "e33_C_per_m2": {"r²SCAN+rVV10": -1.9, "r²SCAN": -1.67, "PBEsol": -1.83, "LDA": -2.14, "HSE06": -1.51}, "e31_C_per_m2": {"r²SCAN+rVV10": -1.3, "r²SCAN": -1.5, "PBEsol": -1.18, "LDA": -0.83, "HSE06": -1.52}, "e32_C_per_m2": {"r²SCAN+rVV10": -1.7, "r²SCAN": -1.64, "PBEsol": -1.61, "LDA": -1.57, "HSE06": -1.49}, "e15_C_per_m2": {"r²SCAN+rVV10": -0.17, "r²SCAN": -0.21, "PBEsol": -0.17, "LDA": -0.09, "HSE06": -0.22}, "e24_C_per_m2": {"r²SCAN+rVV10": 0.69, "r²SCAN": 0.69, "PBEsol": 0.73, "LDA": 0.76, "HSE06": 0.62}, "d33_pm_per_V": {"r²SCAN+rVV10": -4.0, "r²SCAN": -3.1, "PBEsol": -4.1, "LDA": -5.5, "HSE06": -2.5}, "d31_pm_per_V": {"r²SCAN+rVV10": -1.3, "r²SCAN": -2.5, "PBEsol": -0.9, "LDA": 0.9, "HSE06": -3.0}, "d32_pm_per_V": {"r²SCAN+rVV10": -2.8, "r²SCAN": -2.6, "PBEsol": -2.8, "LDA": -2.7, "HSE06": -2.0}, "d15_pm_per_V": {"r²SCAN+rVV10": -2.1, "r²SCAN": -2.9, "PBEsol": -2.3, "LDA": -1.1, "HSE06": -3.1}, "d24_pm_per_V": {"r²SCAN+rVV10": 8.9, "r²SCAN": 9.0, "PBEsol": 10.0, "LDA": 9.9, "HSE06": 7.8}, "d33f_pm_per_V": {"r²SCAN+rVV10": -5.39, "r²SCAN": -4.64, "PBEsol": -5.38, "LDA": -6.18, "HSE06": -4.0}, "C11_C22_C33_GPa": {"r²SCAN+rVV10": [351, 363, 352], "r²SCAN": [333, 363, 359], "PBEsol": [341, 350, 339], "LDA": [372, 366, 346], "HSE06": [331, 379, 376]}, "C23_C13_C12_GPa": {"r²SCAN+rVV10": [122, 111, 142], "r²SCAN": [123, 104, 133], "PBEsol": [121, 112, 141], "LDA": [128, 129, 160], "HSE06": [127, 101, 131]}, "C44_C55_C66_GPa": {"r²SCAN+rVV10": [79, 79, 109], "r²SCAN": [77, 73, 104], "PBEsol": [73, 76, 104], "LDA": [77, 84, 112], "HSE06": [80, 72, 104]}, "Hill_bulk_and_shear_moduli_GPa": {"r²SCAN+rVV10": [202, 98], "r²SCAN": [197, 95], "PBEsol": [197, 93], "LDA": [212, 98], "HSE06": [200, 97]}, "gap_eV": {"r²SCAN+rVV10": 1.35, "r²SCAN": 1.41, "PBEsol": 1.09, "LDA": 1.02, "HSE06": 2.06}, "lattice_constants_A": {"r²SCAN+rVV10": [5.259, 5.059, 5.079], "r²SCAN": [5.273, 5.07, 5.093], "PBEsol": [5.244, 5.047, 5.065], "LDA": [5.2, 5.012, 5.025], "HSE06": [5.255, 5.055, 5.08]}, "what_explains_them_in_r²SCAN+rVV10": {"volume_per_cation_site_A3": 33.77, "density_g_per_cm3": 5.842, "by_element": {"Sc": {"coordination": 6.2, "bond_A": 2.136, "bader_charge_e": 2.11, "mean_born_charge_e": 4.08, "shift_against_O_pm_per_MV_per_cm": 1.22, "shift_against_O_pm_per_percent_of_strain": -1.77}, "Zr": {"coordination": 6.4, "bond_A": 2.139, "bader_charge_e": 2.6, "mean_born_charge_e": 5.25, "shift_against_O_pm_per_MV_per_cm": 1.01, "shift_against_O_pm_per_percent_of_strain": -1.35}, "O": {"coordination": 3.4, "bond_A": 2.139, "bader_charge_e": -1.35, "mean_born_charge_e": -2.71}}, "largest_shear_stress_that_the_held_shape_leaves_GPa": 0.7, "anions'_mean_polar_shift_A": 0.276, "vacancies'_and_guest_anions'_sites": [{"what": "anion vacancy", "bonded_sites": ["Zr", "Zr", "Zr", "Zr"], "nearest_dopant_A": 4.0, "nearest_vacancy_A": 3.9}, {"what": "anion vacancy", "bonded_sites": ["Sc", "Zr", "Zr"], "nearest_dopant_A": 2.0, "nearest_vacancy_A": 3.9}, {"what": "anion vacancy", "bonded_sites": ["Zr", "Zr", "Zr", "Zr"], "nearest_dopant_A": 5.6, "nearest_vacancy_A": 4.2}], "effective_polar_frequency_per_cm": 305, "ions'_part_of_the_permittivity_33": {"linear": 23.7, "between fields of ±1 MV/cm": 23.7}, "with_the_ions_clamped": {"e33_C_per_m2": 0.61, "C33_GPa": 407}, "ions'_part_of_e33_C_per_m2": {"linear": -2.51, "between strains of ±0.5%": -2.51}}}, "tetragonal (P4₂/nmc)": {"mean_static_permittivity": {"r²SCAN+rVV10": 40.9, "r²SCAN": 44.6, "PBEsol": 45.2, "LDA": 38.8, "HSE06": 41.9}, "static_permittivity's_principal_values": {"r²SCAN+rVV10": [20.3, 49.1, 53.4], "r²SCAN": [20.2, 54.1, 59.6], "PBEsol": [21.8, 53.1, 60.8], "LDA": [22.2, 44.1, 50.1], "HSE06": [20.2, 50.4, 55.1]}, "mean_optical_permittivity": {"r²SCAN+rVV10": 5.47, "r²SCAN": 5.42, "PBEsol": 6.06, "LDA": 6.16, "HSE06": 5.01}, "Hill_bulk_and_shear_moduli_GPa": {"r²SCAN+rVV10": [190, 71]}, "gap_eV": {"r²SCAN+rVV10": 1.3, "r²SCAN": 1.32, "PBEsol": 1.0, "LDA": 0.92, "HSE06": 1.99}, "lattice_constants_A": {"r²SCAN+rVV10": [5.168, 5.075, 5.073], "r²SCAN": [5.192, 5.086, 5.085], "PBEsol": [5.148, 5.062, 5.061], "LDA": [5.087, 5.024, 5.022], "HSE06": [5.171, 5.069, 5.068]}, "share_of_Hf_and_Zr_with_eight_bonds_of_those_that_vacancies_allow": {"r²SCAN+rVV10": 1.0, "r²SCAN": 1.0, "PBEsol": 1.0, "LDA": 1.0, "HSE06": 1.0}, "what_explains_them_in_r²SCAN+rVV10": {"volume_per_cation_site_A3": 33.26, "density_g_per_cm3": 5.932, "by_element": {"Sc": {"coordination": 6.3, "bond_A": 2.149, "bader_charge_e": 2.12, "mean_born_charge_e": 4.02, "shift_against_O_pm_per_MV_per_cm": 1.76}, "Zr": {"coordination": 6.5, "bond_A": 2.155, "bader_charge_e": 2.62, "mean_born_charge_e": 5.31, "shift_against_O_pm_per_MV_per_cm": 1.82}, "O": {"coordination": 3.4, "bond_A": 2.154, "bader_charge_e": -1.36, "mean_born_charge_e": -2.74}}, "largest_shear_stress_that_the_held_shape_leaves_GPa": 0.4, "anions'_mean_tetragonal_shift_along_a_b_c_A": [0.24, 0.01, 0.01], "vacancies'_and_guest_anions'_sites": [{"what": "anion vacancy", "bonded_sites": ["Sc", "Zr", "Zr", "Zr"], "nearest_dopant_A": 2.1, "nearest_vacancy_A": 3.6}, {"what": "anion vacancy", "bonded_sites": ["Zr", "Zr", "Zr", "Zr"], "nearest_dopant_A": 4.3, "nearest_vacancy_A": 3.6}, {"what": "anion vacancy", "bonded_sites": ["Zr", "Zr", "Zr", "Zr"], "nearest_dopant_A": 4.3, "nearest_vacancy_A": 4.4}], "effective_polar_frequency_per_cm": 230, "ions'_part_of_the_permittivity_33": {"linear": 45.6, "between fields of ±1 MV/cm": 45.6}}}, "monoclinic (P2₁/c)": {"mean_static_permittivity": {"r²SCAN+rVV10": 19.7, "r²SCAN": 20.1, "PBEsol": 21.0, "LDA": 20.0, "HSE06": 19.1}, "static_permittivity's_principal_values": {"r²SCAN+rVV10": [16.7, 20.6, 21.9], "r²SCAN": [17.1, 20.9, 22.3], "PBEsol": [17.7, 21.9, 23.4], "LDA": [16.8, 20.8, 22.5], "HSE06": [16.6, 19.7, 21.1]}, "mean_optical_permittivity": {"r²SCAN+rVV10": 5.44, "r²SCAN": 5.4, "PBEsol": 6.09, "LDA": 6.17, "HSE06": 4.93}, "Hill_bulk_and_shear_moduli_GPa": {"r²SCAN+rVV10": [182, 86]}, "gap_eV": {"r²SCAN+rVV10": 0.88, "r²SCAN": 0.92, "PBEsol": 0.62, "LDA": 0.54, "HSE06": 1.48}, "lattice_constants_A": {"r²SCAN+rVV10": [5.297, 5.137, 5.203], "r²SCAN": [5.324, 5.157, 5.203], "PBEsol": [5.29, 5.131, 5.189], "LDA": [5.24, 5.091, 5.156], "HSE06": [5.312, 5.151, 5.18]}, "what_explains_them_in_r²SCAN+rVV10": {"angles_deg": [90.0, 90.0, 99.1], "volume_per_cation_site_A3": 34.95, "density_g_per_cm3": 5.646, "by_element": {"Sc": {"coordination": 6.3, "bond_A": 2.128, "bader_charge_e": 2.11, "mean_born_charge_e": 4.06, "shift_against_O_pm_per_MV_per_cm": 0.58}, "Zr": {"coordination": 6.4, "bond_A": 2.137, "bader_charge_e": 2.6, "mean_born_charge_e": 5.15, "shift_against_O_pm_per_MV_per_cm": 0.55}, "O": {"coordination": 3.4, "bond_A": 2.137, "bader_charge_e": -1.35, "mean_born_charge_e": -2.66}}, "largest_shear_stress_that_the_held_shape_leaves_GPa": 0.6, "vacancies'_and_guest_anions'_sites": [{"what": "anion vacancy", "bonded_sites": ["Zr", "Zr", "Zr", "Zr"], "nearest_dopant_A": 4.3, "nearest_vacancy_A": 4.1}, {"what": "anion vacancy", "bonded_sites": ["Sc", "Zr", "Zr"], "nearest_dopant_A": 2.0, "nearest_vacancy_A": 4.1}, {"what": "anion vacancy", "bonded_sites": ["Zr", "Zr", "Zr"], "nearest_dopant_A": 4.8, "nearest_vacancy_A": 4.3}], "effective_polar_frequency_per_cm": 354, "ions'_part_of_the_permittivity_33": {"linear": 15.0, "between fields of ±1 MV/cm": 15.0}}}}, "changes": {"from": "ZrO2 with Sc on 6.25% of the cation sites and compensating vacancies on 1.56% of the O sites, stress-free", "the polar phase's mean static permittivity": {"r²SCAN+rVV10": 0.7, "r²SCAN": 0.7, "PBEsol": 0.7, "LDA": 0.9, "HSE06": 0.6, "methods_agree_on_the_sign": "yes"}, "the polar phase's e33, in C/m²": {"r²SCAN+rVV10": -0.47, "r²SCAN": -0.42, "PBEsol": -0.48, "LDA": -0.57, "HSE06": -0.33, "methods_agree_on_the_sign": "yes"}, "the polar phase's d33 with its plane clamped, in pm/V": {"r²SCAN+rVV10": -1.62, "r²SCAN": -1.35, "PBEsol": -1.69, "LDA": -2.05, "HSE06": -1.01, "methods_agree_on_the_sign": "yes"}, "the tetragonal phase's mean static permittivity": {"r²SCAN+rVV10": -3.2, "r²SCAN": -6.5, "PBEsol": -2.3, "LDA": 1.0, "HSE06": -5.7, "methods_agree_on_the_sign": "no"}, "the monoclinic phase's mean static permittivity": {"r²SCAN+rVV10": 0.4, "r²SCAN": 0.4, "PBEsol": 0.8, "LDA": 0.9, "HSE06": 0.2, "methods_agree_on_the_sign": "too close to tell"}}, "r²SCAN+rVV10_structure_of_the_polar_phase": {"cell_A": [[10.517, 0.0, 0.0], [0.0, 10.117, 0.0], [0.0, 0.0, 10.157]], "fractional_positions": {"Sc": "0.9835 0.9937 0.9970; 0.7765 0.4724 0.7412", "Zr": "0.9837 0.9906 0.5011; 0.0126 0.7572 0.7555; 0.0162 0.7600 0.2490; 0.9810 0.4923 0.9990; 0.9853 0.4914 0.4993; 0.0168 0.2569 0.7526; 0.0159 0.2560 0.2477; 0.7674 0.9896 0.7522; 0.7664 0.9913 0.2499; 0.7399 0.7675 0.0174; 0.7369 0.7558 0.5003; 0.7665 0.4911 0.2517; 0.7370 0.2578 0.0014; 0.7350 0.2565 0.4984; 0.4827 0.9961 0.9911; 0.4863 0.9953 0.4986; 0.4964 0.7674 0.7358; 0.5153 0.7568 0.2502; 0.4873 0.4928 0.0023; 0.4880 0.4898 0.5025; 0.5186 0.2629 0.7512; 0.5156 0.2584 0.2509; 0.2589 0.9948 0.7486; 0.2668 0.9916 0.2497; 0.2329 0.7595 0.9998; 0.2309 0.7566 0.4986; 0.2674 0.4914 0.7535; 0.2659 0.4901 0.2508; 0.2321 0.2593 0.0027; 0.2345 0.2571 0.5003", "O": "0.8616 0.8537 0.8752; 0.8833 0.8538 0.6260; 0.8665 0.8551 0.3761; 0.8844 0.8573 0.1281; 0.9161 0.5947 0.8247; 0.8175 0.5898 0.5696; 0.9346 0.5906 0.3205; 0.8166 0.5908 0.0741; 0.8715 0.3477 0.8748; 0.8862 0.3520 0.6230; 0.8662 0.3558 0.3740; 0.8836 0.3566 0.1247; 0.9333 0.0871 0.8127; 0.8135 0.0863 0.5691; 0.9337 0.0899 0.3223; 0.8134 0.0887 0.0702; 0.6150 0.8680 0.8797; 0.6272 0.8938 0.6254; 0.6160 0.8958 0.3657; 0.5723 0.6576 0.5805; 0.6824 0.6575 0.3245; 0.5741 0.6628 0.0701; 0.6215 0.3991 0.8744; 0.6349 0.3913 0.6235; 0.6161 0.3939 0.3751; 0.6339 0.3926 0.1254; 0.6791 0.1537 0.8247; 0.5652 0.1626 0.5697; 0.6830 0.1605 0.3199; 0.5672 0.1550 0.0728; 0.3588 0.8571 0.8647; 0.3661 0.8557 0.3800; 0.3950 0.8610 0.1217; 0.4410 0.5945 0.8256; 0.3273 0.6042 0.5843; 0.4342 0.5898 0.3255; 0.3212 0.5947 0.0751; 0.3696 0.3580 0.8765; 0.3842 0.3580 0.6255; 0.3666 0.3569 0.3772; 0.3837 0.3562 0.1258; 0.4339 0.0899 0.8145; 0.3158 0.0840 0.5665; 0.4325 0.0915 0.3184; 0.3166 0.0895 0.0662; 0.1132 0.8932 0.8751; 0.1367 0.8898 0.6249; 0.1153 0.8944 0.3750; 0.1404 0.8892 0.1273; 0.1793 0.6558 0.8242; 0.0672 0.6565 0.5741; 0.1830 0.6570 0.3229; 0.0668 0.6593 0.0695; 0.1171 0.3971 0.8751; 0.1372 0.3946 0.6249; 0.1166 0.3913 0.3752; 0.1337 0.3965 0.1254; 0.1861 0.1652 0.8193; 0.0684 0.1573 0.5707; 0.1848 0.1593 0.3188; 0.0673 0.1612 0.0695"}}, "notes_on_the_results": {"doubts": ["In LDA the monoclinic phase's gap is under 0.6 eV, where a functional's error in the gap can weigh heavily on the responses."]}, "run_times": ["one phase's search with PET-MAD, and its r²SCAN+rVV10 relaxations in our DFT code, 6 runs (95 atoms): 505 to 1,779 s each on 4 vCPUs (AMD EPYC).", "r²SCAN+rVV10 single points in our DFT code with a vacancy on each distinct site, and relaxations with steps from PET-MAD, 6 runs (93 to 94 atoms): 1,774 to 2,660 s each on 8 vCPUs (AMD EPYC, Intel Xeon).", "r²SCAN+rVV10 relaxations and responses to fields and strains, for 3 phases, in our DFT code (93 atoms): 199 s on one H200.", "the phases relaxed again in r²SCAN, in our DFT code, with steps from PET-MAD (93 atoms): 455 s on 8 vCPUs (AMD EPYC).", "r²SCAN relaxations and responses to fields and strains, for 3 phases, in our DFT code (93 atoms): 94 s on one H200.", "the phases relaxed again in PBEsol, in our DFT code, with steps from PET-MAD (93 atoms): 321 s on 8 vCPUs (AMD EPYC).", "PBEsol relaxations and responses to fields and strains, for 3 phases, in our DFT code (93 atoms): 111 s on one H200.", "the phases relaxed again in LDA, in our DFT code, with steps from PET-MAD (93 atoms): 345 s on 8 vCPUs (AMD EPYC).", "LDA relaxations and responses to fields and strains, for 3 phases, in our DFT code (93 atoms): 71 s on one H200.", "HSE06 relaxations and responses to fields and strains, for 3 phases, in our DFT code (93 atoms): 405 s on one H200."]}